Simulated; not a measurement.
{"material": "amorphous SiO₂/largely crystalline HfO₂ with an oxide layer of 75% V and 25% La", "family": "dipole layers between amorphous silica and largely crystalline hafnia", "design": {"dopant": "La", "codopant": "V", "share": 75}, "added_cations_1e14_per_cm2": {"La": 1.81, "V": 5.44}, "method": "Learned potentials made this structure. NEP89 quenched the two films, and PET-MAD relaxed them, and then, with every mass set to 25 u, melted the middle of the stack at 5000 K, held it at 3200 K for 4.5 ps, cooled it to 1400 K in 9 ps and then to 100 K, and relaxed it. r²SCAN at 500 eV (PAW, Γ point, dipole correction) then relaxed it for up to 12 steps, towards 0.12 eV/Å. Atoms tagged 0 stayed where the potentials put them, and those tagged 2 moved as one body. The undoped stacks' and crystalline oxides' values were calculated beforehand in the DFT code, with the same PAW files. A threshold shift is the vacuum step of a blank, which is the same stack with a layer of HfO₂, less this stack's.", "check_against_measurements": "This method missed its check: for six elements, differences between mean shifts were 0.32 V off, where 0.25 was allowed and predicting no change gives 0.44. That supports a large change's direction, and not its size. The other quantities are unchecked. No measured shift was compared for V.", "limits": "There is no silicon channel, gate metal or fixed charge, and the layer was put at the interface by hand. The potentials have no explicit long-range electrostatics. PET-MAD's energies favour large dipoles more than r²SCAN's do, so it probably exaggerates differences between layers. The slab's free faces can set its gap. The melt's height is fixed by an assumed volume for each oxide, which the added thickness mostly repeats.", "note": "This is one small glass. Its step scatters from glass to glass by 0.6 to 1.2 V, depending on the layer, so only the mean of many is a prediction. A state's shares are as the DFT code divides it among the atoms, and another division would give other shares.", "zero_of_the_shifts": "The blank only adds HfO₂ to HfO₂, which should shift nothing, yet its vacuum step lies 0.26 ± 0.05 V from that of the stack with no layer, for an unknown cause. So the zero of these shifts is unsure by about that much, and those from the blank were mostly more negative than the measured ones.", "threshold_shift_of_all_cells_V": {"mean": -0.343, "standard_error": 0.073, "cells": 127, "mean_from_the_stack_with_no_layer": -0.077}, "r2SCAN": {"vacuum_step_hafnia_less_silica_eV": -1.978, "slab_gap_eV": 1.385, "highest_filled_state_shares": {"O": 0.93, "Si": 0.05, "Hf": 0.0, "V": 0.02, "La": 0.0}, "lowest_empty_state_shares": {"O": 0.25, "Si": 0.0, "Hf": 0.03, "V": 0.71, "La": 0.01}, "threshold_shift_V": 0.596, "largest_force_left_eV_per_angstrom": 0.548, "dopants": {"La": {"effective_coordination_number": 4.21, "oxygen_bond_angstrom": 2.376, "share_of_its_oxygens_on_Si": 0.0, "share_of_its_oxygens_on_Hf": 0.44}, "V": {"effective_coordination_number": 4.07, "oxygen_bond_angstrom": 1.728, "share_of_its_oxygens_on_Si": 0.08, "share_of_its_oxygens_on_Hf": 0.73}}, "Si_O_Si_bridges": 47, "oxygens_on_one_Si": 3, "O_O_bonds": 0}, "structure_from_the_learned_potentials": {"cell_angstrom": [10.5, 10.5, 30.0], "elements": "O O O O O O O O Si O Si O O O Si O Si O O Si O Si O O Si Si Si O O O Si O O O Si O Si O O O Si O O O O O O O O Si Si Si Si O Si O O O O Si O O Si O Si O Si O O O Si Si Hf O O Hf Hf O O O O Hf O O O O O Hf O Hf O O O O Hf O O Hf O Hf O Hf O O O O O O Hf O O O O Hf Hf Hf O Hf O O Hf O O O Hf O Hf O O O Hf Hf O O Hf O Hf O O O Hf O Hf O O V V V O O O O O O O O O O O La O O O O O V V O V La", "tags": "00101010110110110010100000011110010101010110100010100010111100111010101121212222121221211112112121121212221122221211212211212212212211211112121111111111111111111111111111", "positions_angstrom": [[5.346, 7.885, 5.575], [6.791, 5.822, 5.975], [7.374, 9.826, 10.672], [0.037, 2.566, 6.791], [6.969, 3.765, 12.063], [3.437, 4.273, 8.209], [8.974, 5.195, 12.403], [1.665, 0.792, 5.822], [3.929, 8.962, 11.351], [7.424, 1.841, 10.345], [1.586, 2.216, 6.585], [7.43, 5.161, 10.135], [9.542, 10.024, 12.302], [2.336, 8.826, 7.321], [7.913, 0.48, 9.619], [1.75, 3.376, 10.042], [7.77, 0.373, 6.423], [4.191, 5.452, 5.951], [7.907, 1.474, 12.98], [1.474, 7.513, 7.797], [5.465, 1.607, 12.098], [8.383, 5.905, 6.245], [7.542, 0.557, 8.019], [5.347, 9.317, 7.771], [9.937, 8.491, 6.034], [5.214, 8.133, 8.886], [2.143, 9.734, 5.96], [0.736, 4.058, 12.257], [3.978, 8.594, 9.773], [6.496, 7.782, 9.715], [10.405, 0.02, 11.038], [5.153, 6.782, 7.97], [8.458, 3.424, 8.11], [3.518, 0.022, 11.488], [2.932, 2.97, 9.024], [5.381, 8.646, 11.977], [5.375, 6.476, 6.373], [9.394, 0.119, 14.82], [8.534, 5.994, 7.87], [2.727, 7.985, 11.843], [9.028, 3.075, 6.612], [2.513, 3.317, 16.113], [9.923, 4.835, 9.905], [8.937, 9.77, 6.124], [0.556, 6.61, 11.622], [9.098, 7.178, 5.498], [3.725, 9.862, 5.519], [1.899, 6.135, 7.018], [9.533, 0.358, 9.717], [8.52, 4.809, 8.98], [6.805, 8.363, 11.183], [2.922, 4.879, 6.779], [5.168, 9.394, 6.142], [10.449, 7.977, 7.489], [8.561, 0.081, 13.452], [0.84, 8.941, 5.256], [7.61, 7.148, 11.825], [0.82, 9.248, 10.689], [0.647, 1.404, 11.466], [1.47, 2.789, 11.521], [6.382, 10.398, 5.709], [2.355, 1.893, 7.971], [1.424, 7.758, 10.876], [4.054, 2.197, 9.921], [6.959, 2.211, 11.867], [8.192, 1.866, 5.915], [4.02, 1.565, 11.437], [2.261, 3.598, 5.987], [1.671, 7.206, 9.37], [8.988, 4.465, 5.76], [10.26, 5.195, 11.457], [7.414, 5.396, 11.845], [3.864, 2.487, 24.319], [8.46, 8.485, 16.275], [2.575, 4.24, 24.689], [8.984, 6.878, 17.529], [1.199, 4.239, 23.22], [0.077, 9.489, 22.923], [7.856, 5.982, 22.729], [7.851, 9.484, 22.728], [1.843, 0.834, 21.057], [3.861, 9.487, 24.32], [7.383, 9.448, 13.747], [5.33, 5.988, 22.922], [5.015, 7.737, 24.74], [6.499, 4.33, 21.037], [2.603, 9.487, 22.737], [5.384, 6.7, 17.269], [4.223, 10.477, 19.853], [3.105, 6.255, 20.742], [2.462, 9.069, 18.492], [7.821, 7.736, 24.681], [6.591, 0.777, 21.048], [7.179, 6.456, 18.479], [1.198, 7.74, 23.221], [9.492, 6.405, 19.536], [2.57, 0.737, 24.691], [2.327, 9.373, 20.639], [1.537, 7.617, 21.163], [3.867, 5.987, 24.317], [4.025, 0.534, 17.171], [6.45, 4.238, 23.214], [1.063, 7.856, 15.71], [10.261, 7.74, 24.744], [5.017, 4.238, 24.742], [2.573, 7.74, 24.693], [3.938, 2.791, 19.034], [1.266, 4.196, 21.069], [9.109, 9.487, 24.312], [2.606, 5.991, 22.736], [0.079, 2.489, 22.923], [5.325, 9.489, 22.924], [4.012, 7.996, 20.609], [9.111, 2.488, 24.313], [0.003, 9.581, 16.12], [1.125, 2.136, 16.864], [5.013, 0.738, 24.744], [2.452, 2.658, 20.518], [7.82, 0.74, 24.677], [10.26, 0.738, 24.741], [1.622, 7.282, 17.579], [10.037, 0.508, 17.686], [7.822, 4.24, 24.69], [6.732, 7.635, 21.072], [6.442, 0.739, 23.212], [7.853, 2.496, 22.729], [6.224, 9.404, 20.281], [0.082, 5.99, 22.928], [10.264, 4.236, 24.743], [10.35, 3.225, 15.701], [1.196, 0.739, 23.219], [9.111, 5.986, 24.315], [7.971, 9.524, 19.324], [3.909, 4.193, 21.053], [6.445, 7.739, 23.211], [9.007, 4.187, 20.619], [7.801, 5.952, 20.505], [5.519, 5.097, 16.083], [7.538, 2.868, 16.113], [2.605, 2.485, 22.737], [0.16, 4.661, 19.349], [5.327, 2.489, 22.924], [7.771, 2.535, 20.566], [9.235, 1.304, 20.092], [5.889, 7.927, 15.734], [9.549, 10.342, 19.23], [5.155, 4.968, 14.292], [5.064, 3.943, 19.703], [3.564, 5.506, 14.065], [6.209, 5.687, 13.137], [5.118, 3.306, 14.286], [10.35, 8.381, 17.885], [0.29, 5.71, 17.327], [1.915, 5.917, 19.196], [1.223, 2.849, 18.835], [4.795, 5.474, 19.026], [2.892, 2.457, 12.24], [1.471, 0.414, 16.041], [9.186, 3.698, 18.117], [5.257, 2.482, 16.453], [3.468, 6.867, 16.999], [6.447, 2.977, 19.01], [0.278, 9.641, 20.077], [8.503, 5.467, 16.077], [5.448, 8.786, 18.326], [4.038, 9.824, 18.28], [8.836, 3.825, 16.46], [6.512, 0.096, 16.083], [7.029, 9.176, 15.456], [1.539, 4.988, 14.9]]}, "structure_after_r2SCAN": {"cell_angstrom": [10.5, 10.5, 30.0], "elements": "O O O O O O O O Si O Si O O O Si O Si O O Si O Si O O Si Si Si O O O Si O O O Si O Si O O O Si O O O O O O O O Si Si Si Si O Si O O O O Si O O Si O Si O Si O O O Si Si Hf O O Hf Hf O O O O Hf O O O O O Hf O Hf O O O O Hf O O Hf O Hf O Hf O O O O O O Hf O O O O Hf Hf Hf O Hf O O Hf O O O Hf O Hf O O O Hf Hf O O Hf O Hf O O O Hf O Hf O O V V V O O O O O O O O O O O La O O O O O V V O V La", "tags": "00101010110110110010100000011110010101010110100010100010111100111010101121212222121221211112112121121212221122221211212211212212212211211112121111111111111111111111111111", "positions_angstrom": [[5.346, 7.885, 5.575], [6.791, 5.822, 5.975], [7.366, 9.933, 10.682], [0.037, 2.566, 6.791], [6.759, 3.945, 11.968], [3.437, 4.273, 8.209], [8.95, 5.211, 12.365], [1.665, 0.792, 5.822], [3.936, 8.999, 11.36], [7.342, 1.956, 10.239], [1.586, 2.216, 6.585], [7.461, 5.269, 10.116], [9.584, 10.15, 12.262], [2.336, 8.826, 7.321], [7.893, 0.569, 9.605], [1.771, 3.426, 10.037], [7.77, 0.373, 6.423], [4.191, 5.452, 5.951], [8.07, 1.824, 12.753], [1.474, 7.513, 7.797], [5.496, 1.687, 12.107], [8.383, 5.905, 6.245], [7.542, 0.557, 8.019], [5.347, 9.317, 7.771], [9.937, 8.491, 6.034], [5.214, 8.133, 8.886], [2.143, 9.734, 5.96], [0.742, 4.116, 12.216], [3.984, 8.584, 9.793], [6.505, 7.849, 9.723], [10.43, 0.093, 10.97], [5.153, 6.782, 7.97], [8.458, 3.424, 8.11], [3.55, 0.061, 11.506], [2.932, 2.97, 9.024], [5.395, 8.701, 11.988], [5.375, 6.476, 6.373], [9.586, 0.671, 14.624], [8.534, 5.994, 7.87], [2.691, 8.052, 11.845], [9.028, 3.075, 6.612], [2.167, 4.19, 15.98], [9.937, 4.832, 9.88], [8.937, 9.77, 6.124], [0.534, 6.65, 11.638], [9.098, 7.178, 5.498], [3.725, 9.862, 5.519], [1.899, 6.135, 7.018], [9.516, 0.469, 9.698], [8.52, 4.809, 8.98], [6.819, 8.459, 11.175], [2.922, 4.879, 6.779], [5.168, 9.394, 6.142], [10.449, 7.977, 7.489], [8.696, 0.465, 13.319], [0.84, 8.941, 5.256], [7.658, 7.26, 11.821], [0.797, 9.284, 10.617], [0.712, 1.446, 11.406], [1.506, 2.839, 11.512], [6.382, 10.398, 5.709], [2.355, 1.893, 7.971], [1.408, 7.803, 10.854], [4.062, 2.21, 9.924], [6.921, 2.395, 11.749], [8.192, 1.866, 5.915], [4.043, 1.608, 11.447], [2.261, 3.598, 5.987], [1.663, 7.201, 9.376], [8.988, 4.465, 5.76], [10.243, 5.217, 11.417], [7.393, 5.515, 11.817], [3.93, 3.155, 24.134], [8.614, 9.156, 16.175], [2.641, 4.908, 24.504], [9.106, 7.565, 17.418], [1.265, 4.906, 23.034], [0.143, 10.157, 22.737], [7.922, 6.65, 22.543], [7.917, 10.152, 22.543], [1.95, 1.502, 20.865], [3.927, 10.155, 24.134], [7.456, 9.943, 13.702], [5.396, 6.656, 22.736], [5.081, 8.405, 24.555], [6.555, 4.988, 20.854], [2.669, 10.155, 22.551], [5.596, 7.306, 17.209], [4.307, 10.955, 19.518], [3.144, 6.903, 20.55], [2.35, 9.779, 18.369], [7.887, 8.404, 24.495], [6.607, 1.453, 20.863], [7.307, 7.018, 18.363], [1.264, 8.408, 23.036], [9.609, 7.077, 19.409], [2.636, 1.405, 24.506], [2.404, 10.056, 20.416], [1.617, 8.274, 20.962], [3.933, 6.655, 24.132], [4.186, 0.634, 16.787], [6.516, 4.906, 23.029], [1.296, 8.632, 15.583], [10.327, 8.408, 24.559], [5.083, 4.905, 24.556], [2.639, 8.408, 24.507], [4.017, 3.406, 18.845], [1.35, 4.898, 20.878], [9.175, 10.155, 24.127], [2.672, 6.659, 22.55], [0.145, 3.157, 22.738], [5.391, 10.157, 22.739], [4.086, 8.614, 20.405], [9.177, 3.156, 24.127], [0.195, 10.326, 16.025], [0.849, 2.974, 16.745], [5.079, 1.406, 24.558], [2.524, 3.314, 20.317], [7.886, 1.408, 24.492], [10.326, 1.406, 24.556], [1.712, 7.99, 17.422], [9.965, 1.166, 17.536], [7.888, 4.908, 24.504], [6.799, 8.275, 20.9], [6.508, 1.407, 23.026], [7.919, 3.164, 22.544], [6.23, 10.03, 20.112], [0.148, 6.658, 22.743], [10.33, 4.904, 24.558], [10.154, 3.909, 15.241], [1.262, 1.406, 23.034], [9.177, 6.654, 24.13], [8.054, 10.177, 19.212], [3.99, 4.824, 20.876], [6.511, 8.407, 23.026], [9.044, 4.803, 20.287], [7.904, 6.607, 20.348], [5.364, 5.701, 16.034], [7.475, 3.572, 15.934], [2.671, 3.153, 22.552], [0.249, 5.304, 19.136], [5.393, 3.157, 22.738], [7.782, 3.157, 20.4], [9.295, 1.992, 19.971], [6.051, 8.485, 15.623], [9.578, 11.02, 19.121], [5.079, 5.32, 14.298], [5.128, 4.59, 19.528], [3.525, 5.87, 13.909], [6.247, 5.863, 13.168], [5.009, 3.653, 14.416], [10.486, 9.034, 17.754], [0.322, 6.438, 17.122], [2.021, 6.542, 18.948], [1.307, 3.516, 18.695], [4.833, 6.124, 18.861], [2.917, 2.507, 12.244], [1.504, 1.301, 16.022], [9.498, 4.187, 17.716], [5.359, 2.782, 16.514], [3.775, 8.176, 17.216], [6.508, 3.631, 18.814], [0.309, 10.32, 19.967], [8.446, 6.186, 15.975], [5.741, 9.295, 18.235], [4.114, 10.038, 17.984], [8.805, 4.517, 16.162], [6.696, 0.707, 16.042], [7.156, 9.753, 15.406], [1.349, 5.608, 14.534]]}, "run_times": ["melt and quench of 2 cells with the learned potential PET-MAD, 64 runs (170 atoms): 3,049 to 9,246 s each on 4 vCPUs (AMD EPYC).", "r²SCAN relaxation, 128 runs (170 atoms): 120 to 1,245 s each on 16 vCPUs (AMD EPYC, Intel Xeon).", "HSE06 single point, 4 runs (170 atoms): 857 to 1,393 s each on 16 vCPUs (AMD EPYC, Intel Xeon)."]}